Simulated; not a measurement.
{"formula": "SiSe2", "space_group": "P2_1/c", "property": "point defect", "of": {"defect": "Si on Se's site", "site": ["Se", "4e", 0.1617, 0.0274, 0.2011]}, "method": {"name": "r²SCAN+rVV10 supercell at one k-point, searched from several starting structures in PBEsol, corrected for its size, and set against HSE06's band edges", "program": "VASP 6.6.1, with our DFT code for the band edges and the permittivity, and pydefect 0.10.1 for the correction"}, "notes": ["The remaining notes are on the crystal's structure and ground state.", "A crystal with this formula and space group has been made, but this one began from another, predicted structure, and needn't have the same arrangement of atoms.", "The gap in r²SCAN+rVV10 is typically 20 to 30% too narrow, by our tests."], "caution": "Some of these results are doubtful; see the notes after them.", "values": {"host_band_gap_eV": 3.09, "stable_charges": [1, 0, -1, -2], "transition_levels": [{"charges": "+1/0", "above_valence_band_eV": 0.52, "below_conduction_band_eV": 2.57}, {"charges": "0/-1", "above_valence_band_eV": 2.06, "below_conduction_band_eV": 1.03}, {"charges": "-1/-2", "above_valence_band_eV": 2.65, "below_conduction_band_eV": 0.44}], "formation_energy_with_fermi_level_at_valence_band_top_eV": {"+2": 1.6, "+1": 1.56, "0": 2.08, "-1": 4.14, "-2": 6.78}, "formation_energy_with_fermi_level_in_mid_gap_eV": 2.08, "growth_for_these_energies": {"favours_the_defect": "most", "chemical_potentials_from_elements_at_0_K_eV": {"Si": 0.0, "Se": -0.75}, "in_equilibrium_with": ["elemental Si"]}, "opposite_growth": {"chemical_potentials_from_elements_at_0_K_eV": {"Si": -1.5, "Se": 0.0}, "in_equilibrium_with": ["elemental Se"], "adds_to_formation_energy_eV": 2.25}, "unpaired_electrons": {"+1": 1, "0": 0, "-1": 1, "-2": 0}, "capture_of_a_carrier": {"charge_before": -1, "captures": "hole", "zero_phonon_line_eV": 2.06, "relaxation_energy_eV": 0.57, "mean_phonon_energy_meV": 26, "huang_rhys_factor": null, "classical_barrier_to_nonradiative_capture_eV": 0.99, "emission_peak_if_radiative_eV": 1.5, "emission_width_at_300_K_eV": 0.42}}, "structure": {"cell": {"a": 6.877, "b": 16.45, "c": 11.982, "beta": 90.69}, "sites": [["Si", "4e", 0.1616, 0.1543, 0.2789], ["Si", "4e", 0.1658, 0.5034, 0.2927], ["Si", "4e", 0.3355, 0.1507, 0.7227], ["Si", "4e", 0.336, 0.693, 0.2247], ["Se", "4e", 0.0888, 0.6707, 0.0996], ["Se", "4e", 0.1617, 0.0274, 0.2011], ["Se", "4e", 0.161, 0.2467, 0.1384], ["Se", "4e", 0.2236, 0.1119, 0.8938], ["Se", "4e", 0.281, 0.0347, 0.6219], ["Se", "4e", 0.3324, 0.6092, 0.3757], ["Se", "4e", 0.3379, 0.676, 0.7879], ["Se", "4e", 0.4177, 0.171, 0.3986]], "relaxed_in": "r²SCAN+rVV10", "starting_structure": "a guess, made by putting other elements into another crystal's structure, and relaxing or resizing it with learned potentials"}, "ground_state": {"method": "r²SCAN+rVV10", "program": "our DFT code", "energy_above_hull_meV_per_atom": 0, "magnetic_order": "none"}, "notes_on_the_results": {"notes": ["Charges from +2 to −2 were calculated, in a supercell of 96 atoms whose images lie 13.7 Å apart. There, at one mean-value k-point, away from Γ, VASP relaxed 18 defect structures with PBEsol, and then, with r²SCAN+rVV10, the best at each charge that the defect held. A relaxation stops, often at its first step in the second functional, once it is predicted to gain under 4 meV more in the first or 8 meV in the second, and that gain is counted. One that runs out of steps may have up to 50 meV left. The size correction (after Kumagai and Oba) uses a static permittivity of 4.4 to 8.0 by axis. Of three sites it is on the one that is lowest at a charge of −2, by 0.19 and 0.77 eV in PBEsol. Its other charges were started only there, and on another site its levels may differ. Of the eight sites that Se has, only three were calculated.", "Aligned by the mean electrostatic potential, HSE06's valence-band top lies 0.32 eV below r²SCAN+rVV10's, and its conduction-band bottom 0.23 eV above r²SCAN+rVV10's, whose gap is 2.54 eV with the supercell's settings. Unless it is said below, a deep level stays put while those edges move, so its depth changes by that edge's shift.", "At a charge of −2, it has 2 Si at 2.35 to 2.38 Å and 1 Se at 2.44 Å, where Se had 2 Si at 2.29 Å, and lies 0.5 Å off the site, and one Se atom has moved 1.3 Å towards the defect's site. At a charge of −1, with one unpaired electron and 59% of the atoms' spin on one Si, it has 2 Si at 2.33 Å, where Se had 2 Si at 2.29 Å, and lies 0.5 Å off the site. At a charge of 0, it has 2 Si at 2.27 to 2.35 Å and 1 Se at 2.57 Å, where Se had 2 Si at 2.29 Å, and lies 1.0 Å off the site. At a charge of +1, with one unpaired electron and 43% of the atoms' spin on one Si, it has 2 Si at 2.30 to 2.36 Å and 1 Se at 2.52 Å, where Se had 2 Si at 2.29 Å, and lies 1.0 Å off the site.", "At a charge of +2 it or the atoms near it can rearrange, but the best such structure that was found misses being stable by 0.04 eV where it comes nearest: it has 3 Se at 2.47 to 2.79 Å, where Se had 2 Si at 2.29 Å (of which 2 Si are now 3.51 to 4.39 Å away), and lies 2.2 Å off the site, and one Se atom has moved 1.0 Å towards the defect's site.", "At a charge of −1 the defect can capture a hole from the valence-band top, which frees 2.06 eV. The atoms then move, by 11.2 amu^½ Å in mass-weighted distance, and give 0.57 eV to phonons, so the emission peaks at 1.50 eV. Of that relaxation, 0.06 eV is the correction for the cell's size, mostly for the ions' polarisation beyond it. The motion and its forces are only those within the cell. By the forces that set off that motion, the phonons' mean energy is 26 meV, and so the Huang–Rhys factor is 22. That makes the band 0.29 eV wide at half its height in the cold, and 0.42 eV at 300 K. The two states' parabolas cross 0.99 eV up, which is the classical barrier to capture without light. Any error in HSE06's gap passes into these energies. Stiff modes rule the phonons' mean energy, and far softer ones the atoms' motion, so that Huang–Rhys factor can't be trusted. In our tests in GaN, this method's emission peaks were 0.15 to 0.9 eV too low.", "Only the nearest neighbours are listed, so longer bonds may be left out. HSE06 often makes so wide a gap too narrow, by a few tenths of an eV or, in the widest, by over 2 eV, so levels may lie further from one edge or both than is given, and one just inside the true gap may be missed. The edges' error also passes into the formation energies of charged states, and of those with a shallow or localised carrier."], "on_the_method": {"known_error": "This sort of defect wasn't checked systematically, but donors' levels deeper than 0.1 eV were 0.4 eV from measured ones on average, and anion vacancies' 0.6 eV; formation energies were 0.5 eV off for Schottky and Frenkel pairs, nearly all in halides, and a like calculation of neutral oxygen vacancies was 0.8 eV off."}}, "run_times": {"this_property": ["Our DFT code, r²SCAN single point, 2 runs (48 atoms): 16 s (8 k-points) and 29 s (36 k-points) on 16 vCPUs (AMD EPYC).", "Our DFT code, r²SCAN single point with band energies, 3 runs (48 atoms): from 18 s (20 k-points, bands at 4 k-points) to 36 s (8 k-points, bands at 28 k-points) on 16 vCPUs (AMD EPYC), summing to 75 s.", "Our DFT code, HSE06 single point with band energies (48 atoms, 4 k-points, bands at 1 k-point): 6.7 min on 32 vCPUs (Intel Xeon).", "Our DFT code, r²SCAN DFPT Γ-point phonons, permittivity and Born charges with their ground state (48 atoms, 12 k-points, 24-point k-mesh for the density and further k-points of its own for the field's response): 7.5 min on 16 vCPUs (AMD EPYC).", "pydefect, finite-size charge corrections, 22 runs: 2 to 4 s each on 4 vCPUs (Intel Xeon), summing to 51 s.", "Its runs, timed or not, include those on the perfect crystal, and any on an element, but not those behind its hull of competing phases."]}}